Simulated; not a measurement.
{"material": "amorphous SiO₂/largely crystalline HfO₂ with an oxide layer of 75% Ba and 25% Dy", "family": "dipole layers between amorphous silica and largely crystalline hafnia", "design": {"dopant": "Ba", "codopant": "Dy", "share": 25}, "added_cations_1e14_per_cm2": {"Ba": 5.44, "Dy": 1.81}, "method": "Learned potentials made this structure. NEP89 quenched the two films, and PET-MAD relaxed them, and then, with every mass set to 25 u, melted the middle of the stack at 5000 K, held it at 3200 K for 4.5 ps, cooled it to 1400 K in 9 ps and then to 100 K, and relaxed it. r²SCAN in our DFT code at 500 eV (PAW, Γ point, dipole correction) then relaxed it for up to 12 steps, towards 0.12 eV/Å. Atoms tagged 0 stayed where the potentials put them, and those tagged 2 moved as one body. The undoped stacks' and crystalline oxides' values were calculated beforehand in our DFT code, with the same PAW files. A threshold shift is the vacuum step of a blank, which is the same stack with a layer of HfO₂, less this stack's. The learned potential is poor for open 4f shells, so it melted Y in place of Dy, and only the DFT relaxation tells the two apart. There Dy is trivalent, with its 4f electrons held in the core, so their levels are left out of the gap.", "check_against_measurements": "This method missed its check: for six elements, differences between mean shifts were 0.32 V off, where 0.25 was allowed and predicting no change gives 0.44. That supports a large change's direction, and not its size. The other quantities are unchecked. No measured shift was compared for Ba. Measured with Dy alone, in other stacks: about −0.25 V from a 1 nm cap, of which an unknown share reached the interface (Van Elshocht et al., Journal of Vacuum Science and Technology B 27, 209, 2009).", "limits": "There is no silicon channel, gate metal or fixed charge, and the layer was put at the interface by hand. The potentials have no explicit long-range electrostatics. PET-MAD's energies favour large dipoles more than r²SCAN's do, so it probably exaggerates differences between layers. The slab's free faces can set its gap. The melt's height is fixed by an assumed volume for each oxide, which the added thickness mostly repeats.", "note": "This is one small glass. Its step scatters from glass to glass by 0.6 to 1.2 V, depending on the layer, so only the mean of many is a prediction. A state's shares are as our DFT code divides it among the atoms, and another division would give other shares.", "caution": "Some of these results are doubtful; see the notes after them.", "zero_of_the_shifts": "The blank only adds HfO₂ to HfO₂, which should shift nothing, yet its vacuum step lies 0.26 ± 0.05 V from that of the stack with no layer, for an unknown cause. So the zero of these shifts is unsure by about that much, and those from the blank were mostly more negative than the measured ones.", "threshold_shift_of_all_cells_V": {"mean": -1.202, "standard_error": 0.08, "cells": 128, "mean_from_the_stack_with_no_layer": -0.937}, "r2SCAN": {"vacuum_step_hafnia_less_silica_eV": -0.905, "slab_gap_eV": 3.706, "highest_filled_state_shares": {"O": 0.93, "Si": 0.06, "Hf": 0.0, "Ba": 0.0, "Dy": 0.0}, "lowest_empty_state_shares": {"O": 0.39, "Si": 0.0, "Hf": 0.6, "Ba": 0.0, "Dy": 0.0}, "threshold_shift_V": -0.361, "largest_force_left_eV_per_angstrom": 0.105, "dopants": {"Ba": {"effective_coordination_number": 5.24, "oxygen_bond_angstrom": 2.693, "share_of_its_oxygens_on_Si": 0.5, "share_of_its_oxygens_on_Hf": 0.46}, "Dy": {"effective_coordination_number": 4.23, "oxygen_bond_angstrom": 2.183, "share_of_its_oxygens_on_Si": 0.44, "share_of_its_oxygens_on_Hf": 0.44}}, "Si_O_Si_bridges": 44, "oxygens_on_one_Si": 8, "O_O_bonds": 0}, "structure_from_the_learned_potentials": {"cell_angstrom": [10.5, 10.5, 30.0], "elements": "O O Si O O O O O O Si Si O Si Si Si O O O Si O O O Si O O O Si Si O O Si O O O Si O Si O O Si O O O O O Si O Si O Si Si O O Si Si Si O O O O O Si O O O O Si Si O O O O Hf O O Hf Hf O O Hf O O O Hf O O O O O O O O O Hf O O O Hf Hf O O Hf O Hf O O Hf O Hf O Hf O O O Hf O Hf Hf O O O O O Hf Hf O Hf Hf Hf Hf O O O O O O Hf O O O O Hf O O O Ba O Ba O Ba O Dy O Ba O O O O Dy Ba Ba", "tags": "01111011100000101111101111100001011011100010001001100011011011101101010121122121111122211211222211222111122221212111122222112112111111221122222211111111111111111", "positions_angstrom": [[4.499, 5.243, 8.311], [1.856, 2.418, 10.036], [7.171, 6.173, 12.578], [7.95, 9.603, 11.753], [2.242, 0.032, 11.769], [5.368, 9.921, 8.141], [9.917, 4.414, 13.793], [9.22, 0.425, 9.887], [9.842, 7.059, 10.862], [0.792, 3.009, 8.962], [7.914, 2.068, 6.688], [8.447, 5.785, 8.821], [2.76, 0.124, 5.947], [0.438, 2.083, 6.177], [8.467, 6.983, 9.953], [2.792, 8.955, 5.534], [5.743, 6.763, 13.09], [8.195, 8.479, 9.361], [0.212, 7.794, 12.051], [7.304, 4.564, 12.561], [10.229, 9.185, 12.76], [0.823, 3.657, 5.792], [2.824, 9.176, 11.286], [7.789, 2.489, 11.039], [6.633, 0.264, 9.976], [9.643, 1.259, 12.247], [3.371, 2.363, 10.712], [3.788, 9.513, 8.335], [1.086, 4.467, 8.243], [6.609, 2.054, 5.682], [2.963, 7.455, 6.365], [1.651, 7.978, 11.362], [4.731, 3.863, 6.057], [5.71, 2.642, 12.582], [4.668, 5.008, 9.898], [4.02, 1.155, 5.529], [4.271, 6.851, 12.302], [4.229, 3.563, 14.684], [3.963, 8.473, 12.312], [8.201, 5.135, 7.364], [9.337, 1.757, 5.934], [6.716, 5.608, 6.795], [3.153, 2.486, 12.394], [8.079, 3.522, 7.392], [2.84, 0.066, 7.566], [6.01, 0.874, 8.557], [6.062, 4.256, 10.281], [5.057, 2.26, 6.215], [9.622, 5.495, 6.594], [9.202, 1.808, 10.725], [6.628, 3.453, 11.566], [3.342, 8.028, 7.842], [1.396, 0.926, 5.487], [5.08, 5.308, 6.782], [4.385, 2.438, 13.559], [9.655, 5.947, 14.238], [7.493, 1.018, 7.878], [4.527, 1.506, 10.144], [7.335, 6.696, 11.063], [1.676, 6.366, 6.381], [4.5, 6.383, 10.749], [9.001, 10.268, 12.793], [10.001, 3.019, 9.982], [4.261, 6.503, 5.984], [3.52, 9.295, 9.882], [0.316, 6.765, 13.326], [0.707, 5.04, 6.731], [7.95, 9.901, 10.133], [0.707, 1.94, 7.759], [3.533, 4.034, 10.455], [5.08, 1.998, 7.828], [8.302, 0.114, 14.175], [9.084, 4.836, 22.974], [5.885, 2.095, 20.469], [8.671, 2.289, 20.378], [3.832, 2.249, 24.079], [7.332, 2.25, 24.081], [7.114, 3.915, 18.441], [5.581, 6.198, 24.454], [3.811, 6.52, 20.159], [1.955, 10.286, 20.826], [5.639, 7.442, 20.205], [3.896, 2.602, 18.854], [0.614, 9.031, 20.012], [0.328, 8.972, 22.698], [9.085, 3.394, 24.503], [3.832, 8.971, 22.695], [8.002, 6.496, 18.477], [0.091, 0.9, 18.657], [3.836, 6.25, 22.496], [0.898, 8.837, 18.061], [0.284, 4.709, 18.851], [7.326, 8.97, 22.696], [9.077, 10.084, 22.981], [7.33, 6.252, 22.496], [9.078, 0.95, 24.454], [2.155, 5.001, 20.838], [0.313, 5.927, 20.415], [5.58, 10.088, 22.984], [7.336, 3.721, 22.688], [2.081, 3.391, 24.497], [0.046, 1.592, 20.515], [8.237, 3.215, 16.097], [7.056, 3.684, 20.313], [9.691, 7.611, 20.323], [0.332, 6.252, 22.494], [5.585, 4.838, 22.972], [5.581, 0.953, 24.46], [0.329, 7.495, 24.084], [9.43, 10.299, 20.829], [3.83, 7.496, 24.084], [4.034, 10.429, 18.67], [9.076, 8.64, 24.508], [5.516, 10.192, 20.838], [0.956, 1.644, 17.001], [1.81, 7.433, 20.323], [7.629, 7.019, 20.311], [0.33, 2.248, 24.078], [2.08, 6.196, 24.45], [3.834, 3.72, 22.686], [2.08, 0.949, 24.451], [0.328, 1.001, 22.495], [3.103, 8.387, 15.707], [7.387, 0.51, 20.256], [7.327, 7.495, 24.085], [9.664, 6.207, 15.817], [2.781, 9.166, 17.439], [2.08, 10.083, 22.979], [5.609, 9.065, 18.808], [2.351, 3.846, 19.004], [3.83, 7.907, 18.609], [8.861, 5.105, 20.856], [1.899, 2.351, 20.368], [2.443, 0.512, 16.648], [3.838, 1.001, 22.497], [2.08, 8.639, 24.507], [3.938, 1.188, 20.251], [1.73, 3.423, 17.112], [7.328, 1.001, 22.498], [0.332, 3.721, 22.684], [5.577, 8.642, 24.513], [2.084, 4.835, 22.972], [9.081, 6.198, 24.452], [5.583, 3.396, 24.499], [6.117, 8.731, 16.938], [1.456, 4.607, 12.031], [0.132, 1.443, 15.265], [5.652, 2.294, 16.968], [5.626, 4.976, 20.876], [8.672, 8.64, 17.147], [3.222, 5.997, 13.111], [8.984, 2.452, 14.38], [8.274, 6.675, 13.643], [3.182, 5.656, 15.763], [6.822, 0.48, 18.409], [3.568, 5.346, 18.589], [4.508, 0.979, 14.237], [7.563, 8.942, 19.637], [8.896, 4.757, 17.482], [5.708, 9.297, 14.462], [2.015, 10.394, 14.153]]}, "structure_after_r2SCAN": {"cell_angstrom": [10.5, 10.5, 30.0], "elements": "O O Si O O O O O O Si Si O Si Si Si O O O Si O O O Si O O O Si Si O O Si O O O Si O Si O O Si O O O O O Si O Si O Si Si O O Si Si Si O O O O O Si O O O O Si Si O O O O Hf O O Hf Hf O O Hf O O O Hf O O O O O O O O O Hf O O O Hf Hf O O Hf O Hf O O Hf O Hf O Hf O O O Hf O Hf Hf O O O O O Hf Hf O Hf Hf Hf Hf O O O O O O Hf O O O O Hf O O O Ba O Ba O Ba O Dy O Ba O O O O Dy Ba Ba", "tags": "01111011100000101111101111100001011011100010001001100011011011101101010121122121111122211211222211222111122221212111122222112112111111221122222211111111111111111", "positions_angstrom": [[4.499, 5.243, 8.311], [1.836, 2.438, 10.056], [7.159, 6.22, 12.579], [7.928, 9.708, 11.814], [2.288, 0.134, 11.736], [5.368, 9.921, 8.141], [9.89, 4.608, 13.734], [9.188, 0.451, 9.893], [9.854, 7.129, 10.804], [0.792, 3.009, 8.962], [7.914, 2.068, 6.688], [8.447, 5.785, 8.821], [2.76, 0.124, 5.947], [0.438, 2.083, 6.177], [8.458, 7.007, 9.937], [2.792, 8.955, 5.534], [5.724, 6.815, 13.07], [8.14, 8.516, 9.396], [0.235, 7.897, 11.962], [7.283, 4.606, 12.592], [10.269, 9.302, 12.652], [0.823, 3.657, 5.792], [2.847, 9.26, 11.274], [7.788, 2.571, 10.985], [6.604, 0.299, 9.996], [9.64, 1.356, 12.21], [3.355, 2.406, 10.727], [3.788, 9.513, 8.335], [1.086, 4.467, 8.243], [6.609, 2.054, 5.682], [2.963, 7.455, 6.365], [1.669, 8.077, 11.276], [4.731, 3.863, 6.057], [5.764, 2.617, 12.564], [4.636, 5.05, 9.905], [4.02, 1.155, 5.529], [4.258, 6.928, 12.272], [4.394, 3.7, 14.626], [3.965, 8.548, 12.308], [8.201, 5.135, 7.364], [9.337, 1.757, 5.934], [6.716, 5.608, 6.795], [3.19, 2.572, 12.41], [8.079, 3.522, 7.392], [2.84, 0.066, 7.566], [6.01, 0.874, 8.557], [6.028, 4.315, 10.308], [5.057, 2.26, 6.215], [9.622, 5.495, 6.594], [9.183, 1.858, 10.691], [6.628, 3.501, 11.564], [3.342, 8.028, 7.842], [1.396, 0.926, 5.487], [5.08, 5.308, 6.782], [4.438, 2.52, 13.551], [9.673, 6.139, 14.188], [7.493, 1.018, 7.878], [4.508, 1.562, 10.136], [7.343, 6.702, 11.056], [1.676, 6.366, 6.381], [4.475, 6.447, 10.725], [9.049, 10.375, 12.788], [9.982, 3.048, 9.931], [4.261, 6.503, 5.984], [3.572, 9.326, 9.883], [0.329, 6.909, 13.256], [0.707, 5.04, 6.731], [7.919, 9.937, 10.176], [0.707, 1.94, 7.759], [3.49, 4.087, 10.454], [5.08, 1.998, 7.828], [8.484, 0.217, 14.234], [9.315, 5.303, 22.866], [6.104, 2.501, 20.335], [8.89, 2.72, 20.29], [4.064, 2.716, 23.972], [7.564, 2.717, 23.974], [7.266, 4.327, 18.346], [5.813, 6.665, 24.347], [4.012, 6.964, 20.092], [2.187, 10.743, 20.701], [5.844, 7.849, 20.091], [4.12, 3.053, 18.757], [0.822, 9.409, 20.041], [0.56, 9.44, 22.59], [9.316, 3.861, 24.396], [4.063, 9.439, 22.587], [8.249, 6.875, 18.384], [0.294, 1.703, 18.406], [4.068, 6.717, 22.388], [1.038, 9.367, 18.083], [0.497, 5.053, 18.783], [7.558, 9.438, 22.589], [9.308, 10.552, 22.873], [7.562, 6.719, 22.388], [9.309, 1.417, 24.346], [2.376, 5.428, 20.735], [0.511, 6.319, 20.317], [5.811, 10.555, 22.876], [7.568, 4.189, 22.58], [2.313, 3.858, 24.39], [0.289, 2.059, 20.351], [8.486, 3.452, 16.105], [7.265, 4.084, 20.218], [9.886, 8.004, 20.26], [0.564, 6.72, 22.387], [5.816, 5.305, 22.865], [5.812, 1.42, 24.352], [0.56, 7.962, 23.976], [9.695, 10.76, 20.667], [4.062, 7.963, 23.976], [4.281, 10.921, 18.512], [9.308, 9.107, 24.401], [5.729, 10.623, 20.725], [1.166, 2.257, 16.725], [2.005, 7.828, 20.287], [7.831, 7.405, 20.206], [0.562, 2.716, 23.97], [2.312, 6.663, 24.343], [4.066, 4.187, 22.578], [2.312, 1.416, 24.343], [0.56, 1.468, 22.387], [3.23, 8.748, 15.749], [7.621, 0.919, 20.139], [7.558, 7.963, 23.977], [9.749, 6.464, 15.745], [2.92, 9.658, 17.419], [2.312, 10.55, 22.871], [5.792, 9.479, 18.741], [2.583, 4.282, 18.912], [3.95, 8.432, 18.654], [9.086, 5.513, 20.76], [2.162, 2.795, 20.314], [2.524, 0.942, 16.548], [4.07, 1.468, 22.389], [2.312, 9.106, 24.399], [4.138, 1.63, 20.144], [2.07, 3.976, 16.937], [7.559, 1.469, 22.39], [0.564, 4.188, 22.576], [5.809, 9.11, 24.405], [2.316, 5.302, 22.865], [9.312, 6.665, 24.345], [5.814, 3.863, 24.391], [6.291, 9.062, 16.89], [1.448, 4.627, 12.108], [0.386, 1.957, 14.964], [5.861, 2.623, 16.914], [5.876, 5.415, 20.781], [8.85, 9.05, 17.082], [3.197, 6.103, 13.096], [9.01, 2.669, 14.316], [8.254, 6.79, 13.613], [3.508, 5.93, 15.721], [7.102, 0.855, 18.292], [3.778, 5.807, 18.51], [4.505, 1.068, 14.236], [7.769, 9.338, 19.567], [9.096, 5.078, 17.446], [5.774, 9.45, 14.413], [2.021, 10.542, 14.126]]}, "notes_on_the_results": {"known_limit": "Where our DFT code holds a lanthanide's 4f shell in the core, it uses pslibrary's PAW files with an added f projector. That projector was set by agreement with VASP, so a repeat in VASP isn't wholly independent. "}, "run_times": ["melt and quench of 2 cells with the learned potential PET-MAD, 64 runs (161 atoms): 2,192 to 5,043 s each on 4 vCPUs (AMD EPYC, Intel Xeon).", "r²SCAN relaxation in our DFT code, 128 runs (161 atoms): 113 to 1,314 s each on 16 vCPUs (AMD EPYC, Intel Xeon).", "HSE06 single point in our DFT code, 4 runs (161 atoms): 537 to 1,134 s each on 16 vCPUs (AMD EPYC, Intel Xeon)."]}